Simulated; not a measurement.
{"formula": "SmIr2Si2", "space_group": "I4/mmm", "property": "dilute substitutional solute", "of": {"solute": "Ga"}, "method": {"name": "r²SCAN supercell, relaxed in a fixed cell and corrected for its strain", "program": "our DFT code", "known_error": "In pure non-magnetic metals, plain r²SCAN missed 22 measured heats of solution by 0.13 eV on average and up to 0.5, 32 changes of volume by 0.6 Å³ and up to 3.8, with transition metals' the worst, and 18 bindings with a vacancy by 0.07 eV and up to 0.2, and all three heats at saturation were 0.3 to 0.7 eV too high; no compound was checked."}, "notes": ["One atom of Ga took the place of one of Si or Ir or Sm in a supercell of 60 atoms that repeats every 10.0 Å, and the atoms were relaxed in the fixed cell. Each of three unlike sites was calculated.", "The values leave out spin–orbit coupling.", "The remaining notes are on the crystal's structure and ground state.", "Sm is calculated as trivalent, with its 4f electrons held in the core, so their moment and levels are left out. Its PAW file is pslibrary's, regenerated with an added f projector that was set by agreement with VASP.", "The ground state's values with spin–orbit coupling are our DFT code's without it, plus the changes that VASP finds in r²SCAN, since our DFT code can't add it with our PAW files that hold 4f electrons in the core."], "caution": "The crystal's structure or ground state is in some doubt; see the notes after the results.", "values": {"replaces": "Si", "heat_of_solution_from_its_element_eV": -0.77, "chemical_potential_of_the_replaced_atom_for_that_heat_from_its_element_eV": -1.43, "heat_of_solution_at_saturation_eV": 0.01, "change_of_volume_Å3_per_solute_atom": 3.3}, "structure": {"cell": {"a": 4.084, "c": 10.049}, "sites": [["Sm", "2a", 0, 0, 0], ["Ir", "4d", 0, 0.5, 0.25], ["Si", "4e", 0, 0, 0.3759]], "relaxed_in": "r²SCAN", "starting_structure": "a calculated one from the Materials Project"}, "ground_state": {"method": "r²SCAN", "program": "our DFT code", "energy_above_hull_meV_per_atom": 0, "magnetic_order_without_4f_moments": "none"}, "notes_on_the_results": {"notes": ["Its heat of solution on Si is −0.77 eV, counted from α-Ga (space group Cmce), so dissolving it gives off heat. That is for the growth of the host that favours the solute most, with a chemical potential, counted from the element at 0 K, of −1.43 eV for Si, in equilibrium with solid SmIr₂Si (structure by analogy). The heat would be 0.65 eV on Ir and 1.63 eV on Sm, in the growth that favours each. So those differences needn't be site preferences. The Ga prefers the site of Si to that of Ir by 2.59 eV where the host is grown poorest in Si, the site of Si to that of Ir by 0.53 eV where it is poorest in Ir, and the site of Si to that of Sm by 1.75 eV where it is poorest in Sm. At saturation the heat on Si is 0.01 eV, with chemical potentials, counted from the elements at 0 K, of −0.42 eV for Ga and −1.08 eV for Si, in equilibrium with solid SmIr₂GaSi from OQMD. That heat depends on how stable solid SmIr₂GaSi really is, for which only a predicted structure was used. With little or no cost even then, it may dissolve far beyond the dilute limit, or form a compound that isn't listed.", "With the Ga on Si, relaxing moves the nearest atoms: 4 Ir by 0.05 Å outwards; 1 Si by 0.07 Å outwards. The Ga ends 0.09 Å off the site, and as nearest neighbours has 1 Si at 2.48 Å and 4 Ir at 2.50 Å. By the cell's stress and the host's bulk modulus, each atom of Ga would swell the crystal by 3.3 Å³, or 20% of a mean atom's volume. This state has no moments, and no run started with one on the solute.", "On Ir the Ga would change the volume by +1.4 Å³, and has 4 Si at 2.48 Å and 4 Ir at 2.87 Å. On Sm it would change the volume by −2.2 Å³, ends 0.63 Å off the site, and has 4 Ir at 2.74 Å and 5 Si at 2.97 to 3.17 Å.", "No site between the atoms was calculated. Each cell was relaxed again after the Ga had been pushed 0.3 Å off its place, so that no symmetry could hold it. That lowered the cell's energy by 0.08 eV for the lone Ga on Sm, and the results above are for that form. A lower form may still have been missed. Zero-point motion and the entropy of vibrations are left out. The 4f electrons of Sm are held in the core, so their moments are left out, and their number can't change.", "The remaining notes are on the crystal's structure and ground state.", "Learned potentials relaxed some other structures of this formula and put them higher, and DFT didn't calculate them, so one may still be lower."]}, "run_times": {"this_property": ["Choice of a supercell: 2 s on 16 vCPUs (Intel Xeon).", "Our DFT code, r²SCAN single point (5 atoms, 1,728 k-points): 9 s on 4 vCPUs (Intel Xeon Platinum 8488C).", "Our DFT code, r²SCAN single point, 2 runs (5 atoms, 1,728 k-points): 17 to 18 s each on 4 vCPUs (Intel Xeon).", "Our DFT code, r²SCAN single point, 8 runs (60 atoms): from 43 s (16 k-points, spin-polarised) to 7.7 min (144 k-points) on 16 vCPUs (Intel Xeon), summing to 21 min.", "Our DFT code, r²SCAN relaxation in a fixed cell, 10 runs (60 atoms, 16 k-points): from 20 s to 1.7 min (both of those: 5 steps) on 16 vCPUs (Intel Xeon), summing to 9.5 min.", "Together these used 8.3 vCPU-hours.", "Its runs, timed or not, include those on the perfect crystal, but not any shared ones behind its elements' energies and its competing phases."]}}